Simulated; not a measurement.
{"formula": "CuHgSeBr", "space_group": "Pmma", "property": "band gap", "method": {"name": "HSE06, without phonons or spin–orbit coupling, but for the values that name the coupling", "program": "dft", "known_error": "In our tests on 80 compounds of Cu or Ag, HSE06 missed the measured gap by 0.35 eV on average, and was usually too narrow."}, "notes": ["The change that spin–orbit coupling makes to the gap is from HSE06 made self-consistent with it.", "The remaining notes are on the crystal's structure and ground state.", "r²SCAN binds monovalent Cu in halides too weakly against divalent Cu and the metal, by 0.3 to 0.5 eV for each Cu atom in our tests against measurement. So it makes the real CuCl, CuBr and CuI unstable, and halides with less Cu too stable."], "values": {"band_gap_eV": 1.82, "gap_type": "direct", "valence_top_at": "Γ", "conduction_bottom_at": "Γ", "least_direct_gap_eV": 1.82, "band_gap_with_spin_orbit_eV": 1.83, "least_direct_gap_with_spin_orbit_eV": 1.83}, "structure": {"cell": {"a": 9.883, "b": 4.264, "c": 9.631}, "sites": [["Cu", "4i", 0.1109, 0, 0.279], ["Hg", "2b", 0, 0.5, 0], ["Hg", "2f", 0.25, 0.5, 0.7152], ["Se", "4j", -0.004, 0.5, 0.7399], ["Br", "2e", 0.25, 0, 0.0486], ["Br", "2e", 0.25, 0, 0.4878]], "relaxed_in": "r²SCAN+rVV10", "starting_structure": "a measured one from the Crystallography Open Database"}, "ground_state": {"method": "r²SCAN+rVV10", "program": "dft", "energy_above_hull_meV_per_atom": 23, "band_gap_eV": 0.87, "band_gap_with_spin_orbit_eV": 0.88, "magnetic_order": "none"}, "run_times": {"this_property": ["HSE06 single point with band energies (16 atoms, 63 k-points, bands at 7 k-points): 48 s on 32 vCPUs (AMD EPYC).", "HSE06 single point (16 atoms, 8 k-points): 16 s on 16 vCPUs (AMD EPYC).", "HSE06+SOC single point (16 atoms, 8 k-points): 97 s on 16 vCPUs (AMD EPYC).", "Together these used 56 vCPU-minutes."]}}